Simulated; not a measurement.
{"formula": "AgAuS2", "space_group": "C2/m", "property": "phonon spectrum", "method": {"name": "harmonic phonons by finite displacements in r²SCAN+rVV10", "program": "The DFT code for the forces and phonopy 4.13 for the interpolation, with our own scripts for the force constants and sums", "known_error": "In our tests on crystals that r²SCAN makes metals without moments, the entropy at 298 K was typically 2% from the measured one and at worst 13% too low (13 crystals), the highest optical frequency at Γ, without any longitudinal shift, typically 4% and at worst 14% (14), and the zone's boundary wasn't tested."}, "notes": ["The force constants are from frozen waves at 6 distinct wavevectors, on a superlattice that is at least 7 Å across. The softest waves were calculated again with more k-points.", "The electrons are smeared by 0.15 eV, which weakens any anomaly that comes from the Fermi surface.", "On a superlattice under 10 Å across the displacements may be off by 5% or more, since it has few of the long waves on which they rest.", "The sums over the modes are given whether or not the crystal survives to each temperature, and leave out anharmonicity, thermal expansion and the electrons' part.", "The k-points can move a metal's low modes far: in our tests a denser mesh raised one by half in one metal, and made a large imaginary one real in another.", "An instability that the Fermi surface causes between the calculated wavevectors could be missed, as could a weak one to a uniform strain.", "The Debye temperature is that of a Debye spectrum with the same mean frequency, and can lie far from the usual one, which rests on the sound waves.", "The dispersion's lines are in the reciprocal axes of the conventional cell, and run from Γ up to the wave that doubles the primitive cell. A point with * is interpolated, which is least sure for the lowest branches, and can make a real mode imaginary. On a superlattice under 10 Å across, a low mode with * can be off by half or more, as one was in our test of HfVGe.", "Wavevectors q are in the reciprocal axes of the conventional cell.", "The values leave out spin–orbit coupling.", "The remaining notes are on the crystal's structure and ground state.", "r²SCAN+rVV10 puts Cu's and Ag's filled d levels too high, so such a compound's gap is typically 0.6 to 1.1 eV too narrow, and can close."], "caution": "Some of these results are doubtful; see the notes after them.", "values": {"has_imaginary_modes": false, "highest_frequency_cm-1": 343, "optical_frequencies_at_gamma_cm-1": [42, 65, 118, 192, 268, 272, 308, 320, 326], "frequencies_at_zone_boundary_cm-1": {"q = (1, 0, 1/2)": [24, 37, 39, 51, 78, 79, 256, 257, 285, 312, 315, 334], "q = (0, 0, 1/2)": [35, 39, 40, 41, 78, 79, 239, 243, 268, 318, 328, 336], "q = (1, 0, 0)": [37, 46, 56, 58, 80, 115, 215, 267, 285, 300, 337, 342], "q = (1/2, 1/2, 1/2)": [38, 60, 76, 92, 103, 145, 195, 266, 269, 303, 312, 343], "q = (1/2, 1/2, 0)": [38, 61, 70, 78, 100, 145, 231, 238, 288, 307, 319, 337]}, "dispersion_cm-1": {"(ζ, 0, 0)": {"ζ = 0": [0, 0, 0, 42, 65, 118, 192, 268, 272, 308, 320, 326], "ζ = 1/4*": [17, 20, 30, 45, 65, 117, 196, 268, 271, 315, 315, 330], "ζ = 1/2*": [31, 33, 51, 51, 67, 115, 204, 264, 277, 308, 326, 336], "ζ = 3/4*": [36, 44, 55, 56, 76, 115, 212, 266, 282, 302, 334, 341], "ζ = 1": [37, 46, 56, 58, 80, 115, 215, 267, 285, 300, 337, 342]}, "(0, ζ, 0)": {"ζ = 0": [0, 0, 0, 42, 65, 118, 192, 268, 272, 308, 320, 326], "ζ = 1/4*": [20, 41, 53, 72, 108, 109, 215, 250, 280, 294, 324, 334], "ζ = 1/2*": [48, 58, 61, 82, 102, 145, 232, 239, 288, 302, 327, 333], "ζ = 3/4*": [45, 49, 61, 77, 101, 109, 229, 263, 303, 305, 322, 329], "ζ = 1": [37, 46, 56, 58, 80, 115, 215, 267, 285, 300, 337, 342]}, "(0, 0, ζ)": {"ζ = 0": [0, 0, 0, 42, 65, 118, 192, 268, 272, 308, 320, 326], "ζ = 1/8*": [9, 14, 22, 42, 64, 114, 198, 267, 271, 311, 318, 328], "ζ = 1/4*": [18, 26, 41, 43, 60, 103, 211, 261, 269, 318, 319, 332], "ζ = 3/8*": [27, 35, 43, 46, 65, 91, 226, 253, 268, 318, 325, 334], "ζ = 1/2": [35, 39, 40, 41, 78, 79, 239, 243, 268, 318, 328, 336]}}, "density_of_states": {"bin_width_cm-1": 20, "percent_of_modes": [1, 8, 12, 13, 8, 5, 2, 1, 0, 0, 4, 4, 5, 8, 6, 10, 13, 0]}, "mean_frequency_cm-1": 178, "mean_frequency_by_element_cm-1": {"Ag": 78, "Au": 111, "S": 262}, "debye_temperature_of_the_mean_frequency_K": 342, "widest_gap_cm-1": 47, "branch_groups": [{"branches": 6, "range_cm-1": [0, 145], "kinetic_energy_percent": {"Ag": 45, "Au": 43, "S": 11}}, {"branches": 6, "range_cm-1": [192, 343], "kinetic_energy_percent": {"S": 89}}], "zero_point_energy_meV_per_atom": 33.2, "vibrational_free_energy_meV_per_atom": {"50 K": 32, "100 K": 26, "200 K": 3, "298 K": -30, "600 K": -174, "1000 K": -424}, "vibrational_entropy_J_per_K_mol_atoms": {"50 K": 7.1, "100 K": 15.3, "200 K": 28.0, "298 K": 36.8, "600 K": 53.4, "1000 K": 66.0}, "isochoric_heat_capacity_J_per_K_mol_atoms": {"50 K": 9.2, "100 K": 15.0, "200 K": 21.0, "298 K": 23.0, "600 K": 24.4, "1000 K": 24.8}, "isochoric_specific_heat_at_298_K_J_per_g_K": 0.249, "mean_on_site_force_constant_N_per_m": {"Ag": 66, "Au": 226, "S": 141}, "rms_displacement_along_one_axis_at_298_K_Å": {"Ag": 0.166, "Au": 0.108, "S": 0.119}, "rms_displacement_along_one_axis_at_0_K_Å": {"Ag": 0.053, "Au": 0.035, "S": 0.052}, "rms_displacement_by_axis_at_298_K_Å": {"Ag": {"a": 0.144, "b": 0.204, "c": 0.137}, "Au": {"a": 0.127, "b": 0.09, "c": 0.108}, "S": {"a": 0.141, "b": 0.102, "c": 0.122}}}, "structure": {"cell": {"a": 7.522, "b": 3.524, "c": 6.596, "beta": 113.67}, "sites": [["Ag", "2a", 0, 0, 0], ["Au", "2d", 0, 0.5, 0.5], ["S", "4i", 0.164, 0, 0.7462]], "relaxed_in": "r²SCAN+rVV10", "starting_structure": "a calculated one from the Alexandria database"}, "ground_state": {"method": "r²SCAN+rVV10", "program": "dft", "energy_above_hull_meV_per_atom": 5, "magnetic_order": "none"}, "notes_on_the_results": {"notes": ["The zone's boundary is listed only where a wave doubles the cell. The softest mode there has 77% of its kinetic energy on Au and 23% on S, and moves the atoms mostly along b.", "It's calculated as a metal, without LO–TO splitting, so if the real crystal has a gap, the top of each band of modes may be too low.", "The remaining notes are on the crystal's structure and ground state.", "The crystal's strongest bonds, judged by their lengths, formed layers before its relaxation, and now form a three-dimensional network.", "The crystal lies 5 meV per atom above another structure of this formula, one built by analogy with a form of NaAuSe₂, in space group P2_1/c."]}, "run_times": {"this_property": ["r²SCAN+rVV10 single point, 47 runs: from 13 s (4 atoms, 1,920 k-points) to 69 s (8 atoms, 1,920 k-points) on 16 vCPUs (AMD EPYC), summing to 25 min.", "phonopy, phonon spectrum and thermal properties from given force constants (4 atoms): 2 s on 4 vCPUs (AMD EPYC).", "phonopy, phonon density of states from given force constants (4 atoms): 3 s on 4 vCPUs (AMD EPYC).", "phonopy, phonon dispersion from given force constants (4 atoms): 2 s on 4 vCPUs (AMD EPYC).", "Together these used 6.7 vCPU-hours."]}}